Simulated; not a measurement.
{"formula": "AgNO3", "space_group": "R3m", "property": "spin–orbit splittings at the band edges", "method": {"name": "r²SCAN with spin–orbit coupling", "program": "dft", "known_error": "In our tests on 11 semiconductors with no atom heavier than tellurium, r²SCAN's split-off energies were typically 5% under the measured ones (in Carrier and Wei, arXiv:cond-mat/0403409), while its gaps are usually too narrow, and its spin splittings have had only one test against measurement (Sakano et al., arXiv:1205.3005)."}, "notes": ["The bands, and so the gap, were made self-consistent with spin–orbit coupling, with no atom moved.", "Coordinates of k are in the reciprocal axes of the conventional cell.", "The remaining notes are on the crystal's structure and ground state.", "A real form can lie above another if it is made at high pressure or temperature. DFT can also misrank two forms, as r²SCAN puts rutile above anatase, and hcp Co above bcc.", "r²SCAN puts Cu's and Ag's filled d levels too high, so such a compound's gap is typically 0.8 to 1.5 eV too narrow, and can close."], "caution": "Some of these results are doubtful; see the notes after them.", "values": {"r²SCAN_gap_without_the_coupling_eV": 2.08, "r²SCAN_gap_with_the_coupling_eV": 2.05, "valence_top_at": "near k = (0.48, 0.01, 0.38)", "conduction_bottom_at": "zone-boundary point k = (0, 0, 1.5)", "valence_spin_splitting_meV": 12, "valence_spin_splitting_coefficient_α_eV_Å": 0.12, "conduction_spin_splitting_meV": 0, "conduction_spin_splitting_coefficient_α_eV_Å": "under 0.05"}, "structure": {"cell": {"a": 5.087, "c": 8.172}, "sites": [["Ag", "3a", 0, 0, 0], ["N", "3a", 0, 0, 0.4203], ["O", "9b", 0.1423, 0.8577, 0.4179]], "relaxed_in": "r²SCAN", "starting_structure": "a calculated one from the Materials Project"}, "ground_state": {"method": "r²SCAN", "program": "dft", "energy_above_hull_meV_per_atom": 24, "magnetic_order": "none"}, "notes_on_the_results": {"notes": ["r²SCAN's gap with the coupling, 2.05 eV, is well under HSE06's with spin–orbit coupling, 3.46, which can make the spin splittings many times too large.", "Without the coupling, neither edge is a threefold level that lies clear of the other bands, so no split-off energy is given.", "Spins at the valence edge: the band's two branches lie 12 meV apart. The edge lies 0.099 Å⁻¹ from the zone-boundary point k = (0.5, 0, 0.5), where time reversal makes them meet, and 2.4 meV higher than the band there. Near that point they part by 2αk, with a linear coefficient α of 0.12 eV Å along [0 1 0], 0.08 roughly along [2 1 1], and next to nothing at right angles to both. The edge's offset is partly in a direction with less splitting, and parts the levels only as 0.055 Å⁻¹ would at the largest α. The spins mix Rashba's pattern with Dresselhaus's. Their component along any one axis makes up at most 67% of their squared length, with each direction of k weighted by its splitting squared. Rashba's pattern makes up 30% of the spins' squared length, with the same weights.", "Spins at the conduction edge: the band's two branches lie within 1 meV of each other. Near the zone-boundary point k = (0, 0, 1.5) they have no splitting that is linear in k, or one with a coefficient under 0.05 eV Å. The fit gives about 0.010, which is too small to be resolved here.", "The remaining notes are on the crystal's structure and ground state.", "The crystal lies 24 meV per atom above another structure of this formula, one from the Materials Project in space group Pbca."]}, "run_times": {"this_property": ["r²SCAN+SOC single point with band energies (5 atoms, 175 k-points, with a search for the band edges over many further k-points): 35 s on 4 vCPUs (AMD EPYC)."]}}